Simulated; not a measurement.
{"formula": "Ca2LaRu", "space_group": "Cmcm", "property": "optical response and colour of a metal", "method": {"name": "r²SCAN+rVV10", "program": "dft", "known_error": "In our tests on 21 metals, its reflectance near 633 nm missed the measured one by 4 percentage points in the median, but by 19 to 28 in copper, TiN and AuAl₂, and in an earlier test by 38 in VN."}, "notes": ["The spectrum is that of independent particles, without local fields or spin–orbit coupling. The free electrons' damping isn't calculated, but taken as 0.1 eV. The transitions between bands are smeared by 0.1 eV, and their lifetimes, which would smooth peaks and dips, are left out.", "A reflectance is a flat surface's at normal incidence, and the colour is that of its mirror reflection in daylight. They and ε are means over polarisations. The film is free-standing and has that mean ε, and the sunlight is AM1.5G. The sphere is far smaller than the wavelength, and a value for a range is a mean over photon energy.", "Local fields would change ε most for light polarised perpendicular to its layers. r²SCAN+rVV10 misplaces the f levels of La, so the transitions from or to them are unreliable.", "The lowest plasmon is taken as the first energy at which ε₁ rises through zero with an ε₂ under 2, or under 5 if that zero is sharp. The strongest peak of energy loss can lie far higher. Over 8 eV ε₁ often grazes zero, so the plasmon can be many eV wide, and another zero could have counted. Its energy hasn't been tested against measurement."], "caution": "The crystal's structure or ground state is in some doubt; see the notes after the results.", "structure": {"cell": {"a": 3.918, "b": 12.928, "c": 9.835}, "sites": [["Ca", "8f", 0, 0.1487, 0.0736], ["La", "4c", 0, 0.4041, 0.25], ["Ru", "4c", 0, 0.7791, 0.25]], "relaxed_in": "r²SCAN+rVV10", "starting_structure": "a calculated one from the Open Quantum Materials Database"}, "values": {"unscreened_plasma_energy_of_free_electrons_eV": 2.65, "least_unscreened_plasma_energy_over_polarisations_eV": 2.33, "polarisation_of_plasmon_and_onset": "along a", "lowest_plasmon_eV": 10.84, "interband_onset_eV": null, "reflectance_percent": {"450 nm": 48, "550 nm": 54, "633 nm": 53, "650 nm": 54}, "permittivity_at_633_nm": {"ε1": -1.4, "ε2": 16}, "interband_ε2": {"0.5 eV": 34, "0.75 eV": 28, "1 eV": 26, "1.25 eV": 27, "1.5 eV": 25, "2 eV": 16, "3 eV": 9.4, "5 eV": 4.1}, "plasmonic_quality_−ε1/ε2_at_633_nm": 0.09, "colour_CIELAB": {"L*": 78, "a*": -1, "b*": 5, "C*": 5}, "sunlight_absorbed_by_an_opaque_piece_percent": 45, "daylight_through_a_10_nm_film_percent": 30, "width_of_hyperbolic_range_eV": 0.0, "absorption_of_a_small_sphere_in_water_um2_per_um3": {"400 to 700 nm": 23, "700 to 1350 nm": 5.8}, "mean_interband_ε2_from_800_to_2500_nm": 27}, "ground_state": {"method": "r²SCAN+rVV10", "program": "dft", "energy_above_hull_meV_per_atom": 29, "magnetic_order": "none"}, "notes_on_the_results": {"notes": ["The free electrons' plasma energy is 2.65 eV (2.9 along a, 2.3 along b and 2.6 along c). The plasmon is given for light polarised along a, where the crystal conducts best. That polarisation's ε₁ first rises through zero at 0.56 eV, but with an ε₂ of 24 that is too damped to count as a plasmon. The lowest zero that is sharp, or has little loss, is the plasmon at 10.84 eV.", "For light polarised along a, the ε₂ of the transitions between bands is already over 1 at 0.3 eV, the lowest energy that is looked at, so no onset is given. A clear window, in which it stays under 1 just above the plasmon, is looked for only where the plasmon lies under 5 eV.", "At 633 nm, by axis, ε is −1.8 + 19i along a, 2.4 + 19i along b and −4.9 + 10i along c. Depending on the polarisation, it reflects 54% along a, 51% along b and 55% along c, a contrast of 4 points.", "The absorption of a small sphere of it in water has no strong, clear peak between 0.5 and 5 eV, but rises to 109 μm² per μm³ by 5 eV. The sphere's plasmon needs ε₁ near −3.5 and a small ε₂.", "From 0.41 eV to 2.08 eV, ε₁ is negative for one polarisation and positive for another, and that is the widest of several such stretches. But to count as hyperbolic it has to be larger in size than ε₂ in both, and no such range is 0.05 eV wide. Within that stretch it comes nearest at 0.60 eV, where ε is 3.5 + 24i along a, 9.2 + 33i along b and −9.0 + 43i along c.", "The remaining notes are on the crystal's structure and ground state.", "The crystal lies 29 meV per atom above another structure of this formula, one from Alexandria in space group Pnma."]}, "run_times": {"this_property": ["r²SCAN+rVV10 single point with independent-particle optics (8 atoms, 288 k-points, 144-point k-mesh for the optics, 170 bands, k·p interpolation between the k-points): 2.1 min on 4 vCPUs (Intel Xeon)."]}}